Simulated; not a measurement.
{"formula": "ZrTi2InC", "space_group": "P4/mmm", "property": "optical response and colour of a metal", "method": {"name": "r²SCAN", "program": "dft", "known_error": "In our tests on 21 metals, its reflectance near 633 nm missed the measured one by 4 percentage points in the median, but by 19 to 28 in copper, TiN and AuAl₂, and in an earlier test by 38 in VN."}, "notes": ["The spectrum is that of independent particles, without local fields or spin–orbit coupling. The free electrons' damping isn't calculated, but taken as 0.1 eV. The transitions between bands are smeared by 0.1 eV, and their lifetimes, which would smooth peaks and dips, are left out.", "A reflectance is a flat surface's at normal incidence, and the colour is that of its mirror reflection in daylight. They and ε are means over polarisations. The film is free-standing and has that mean ε, and the sunlight is AM1.5G. The sphere is far smaller than the wavelength, and a value for a range is a mean over photon energy.", "These are the figures of the magnetic order that is given, and can change much with that order. The plasma energy and colour can be far off if the moments are false.", "The lowest plasmon is taken as the first energy at which ε₁ rises through zero with an ε₂ under 2, or under 5 if that zero is sharp. The strongest peak of energy loss can lie far higher. Over 8 eV ε₁ often grazes zero, so the plasmon can be many eV wide, and another zero could have counted. Its energy hasn't been tested against measurement."], "caution": "The crystal's structure or ground state is in some doubt; see the notes after the results.", "structure": {"cell": {"a": 4.25, "c": 4.585}, "sites": [["Zr", "1a", 0, 0, 0], ["Ti", "2e", 0, 0.5, 0.5], ["In", "1c", 0.5, 0.5, 0], ["C", "1b", 0, 0, 0.5]], "relaxed_in": "r²SCAN", "starting_structure": "a calculated one from the Alexandria database"}, "values": {"unscreened_plasma_energy_of_free_electrons_eV": 2.88, "polarisation_of_plasmon_and_onset": "none, as they are those of the mean ε", "lowest_plasmon_eV": 16.19, "interband_onset_eV": null, "reflectance_percent": {"450 nm": 56, "550 nm": 53, "633 nm": 48, "650 nm": 46}, "permittivity_at_633_nm": {"ε1": 17, "ε2": 18}, "interband_ε2": {"0.5 eV": 28, "0.75 eV": 22, "1 eV": 19, "1.25 eV": 16, "1.5 eV": 13, "2 eV": 19, "3 eV": 17, "5 eV": 11}, "colour_CIELAB": {"L*": 77, "a*": -3, "b*": -3, "C*": 4}, "sunlight_absorbed_by_an_opaque_piece_percent": 51, "daylight_through_a_10_nm_film_percent": 18, "width_of_hyperbolic_range_eV": 0.0, "absorption_of_a_small_sphere_in_water_um2_per_um3": {"400 to 700 nm": 10, "700 to 1350 nm": 5.0}, "mean_interband_ε2_from_800_to_2500_nm": 19}, "ground_state": {"method": "r²SCAN", "program": "dft", "energy_above_hull_meV_per_atom": 27, "magnetic_order": "ferromagnetic", "kind_of_order_is_decided_in_this_method": false}, "notes_on_the_results": {"notes": ["The free electrons' plasma energy is 2.88 eV (2.8 across c and 2.9 along c). The mean ε₁ first rises through zero at 0.59 eV, but with an ε₂ of 30 that is too damped to count as a plasmon. The lowest zero that is sharp, or has little loss, is the plasmon at 16.19 eV.", "Up to 8 eV, the mean ε₂ of the transitions between bands has local peaks of 26 at 2.4 eV and 12 at 5.2 eV. It is already over 1 at 0.3 eV, the lowest energy that is looked at, so no onset is given. A clear window, in which it stays under 1 just above the plasmon, is looked for only where the plasmon lies under 5 eV.", "At 633 nm, depending on the polarisation, it reflects 47% across c and 49% along c, a contrast of 3 points by the unrounded values.", "The absorption of a small sphere of it in water has no strong, clear peak between 0.5 and 5 eV, but rises to 39 μm² per μm³ by 5 eV. The sphere's plasmon needs ε₁ near −3.5 and a small ε₂.", "From 3.20 eV to 4.05 eV, ε₁ is negative for one polarisation and positive for another, and that is the widest of several such stretches. But to count as hyperbolic it has to be larger in size than ε₂ in both, and no such range is 0.05 eV wide. Within that stretch it comes nearest at 3.84 eV, where ε is −2.0 + 10i across c and 2.4 + 12i along c.", "The remaining notes are on the crystal's structure and ground state.", "The magnetic order is undecided, since the lowest states are too close to rank with confidence. DFT often gives a metal weak moments that the real one lacks, so this one's may not be real."]}, "run_times": {"this_property": ["r²SCAN single point with independent-particle optics (5 atoms, 1,024 k-points, 69 bands, k·p interpolation between the k-points, spin-polarised): 80 s on 4 vCPUs (AMD EPYC)."]}}